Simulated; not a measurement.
{"formula": "LiAgPtF6", "space_group": "P-31c", "property": "band gap", "method": {"name": "HSE06, without phonons or spin–orbit coupling, but for the values that name the coupling", "program": "dft", "known_error": "We have no test on such crystals, and in our tests on nine compounds of Pd, Pt or Ir without moments, none an oxide, fluoride or chloride, HSE06 missed the measured gap by 0.3 eV on average, either way."}, "notes": ["If this gap lies between the filled and the empty d levels of Pt, excitations within that shell can absorb light far below it.", "HSE06's band edges were sought on its k-mesh, at points where the ground state's bands lie at or near their edges, and where its own levels pointed to a narrower gap. So a place that symmetry doesn't fix is usually taken from those bands, and is only rough.", "The change that spin–orbit coupling makes to the gap is from HSE06 made self-consistent with it.", "Coordinates of k are in the reciprocal axes of the conventional cell."], "values": {"band_gap_eV": 3.55, "gap_type": "indirect", "valence_top_at": "Γ", "conduction_bottom_at": "near k = (0.5, −0.25, 0.33)", "least_direct_gap_eV": 3.6, "least_direct_gap_at": "near k = (0.5, −0.25, 0.42)", "band_gap_with_spin_orbit_eV": 3.57, "least_direct_gap_with_spin_orbit_eV": 3.6}, "structure": {"cell": {"a": 5.208, "c": 10.461}, "sites": [["Li", "2c", "1/3", "2/3", 0.25], ["Ag", "2b", 0, 0, 0], ["Pt", "2d", "2/3", "1/3", 0.25], ["F", "12i", 0.0118, 0.3619, 0.6475]], "relaxed_in": "r²SCAN", "starting_structure": "a calculated one from the Alexandria database"}, "ground_state": {"method": "r²SCAN", "program": "dft", "energy_above_hull_meV_per_atom": 10, "band_gap_eV": 2.08, "band_gap_with_spin_orbit_eV": 2.08, "magnetic_order": "none"}, "run_times": {"this_property": ["HSE06 single point with band energies, 2 runs (18 atoms): 23 s (48 k-points, bands at 4 k-points) and 23 s (32 k-points, bands at 2 k-points) on 16 vCPUs (AMD EPYC).", "HSE06+SOC single point with band energies (18 atoms, 32 k-points, bands at 2 k-points): 3.1 min on 32 vCPUs (Intel Xeon).", "Together these used 1.9 vCPU-hours."]}}